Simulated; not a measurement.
{"formula": "SrPdIn2", "space_group": "Cmcm", "property": "dilute substitutional solute", "of": {"solute": "Au"}, "method": {"name": "r²SCAN supercell, relaxed in a fixed cell and corrected for its strain", "program": "dft", "known_error": "In pure non-magnetic metals, plain r²SCAN missed 22 measured heats of solution by 0.13 eV on average and up to 0.5, 32 changes of volume by 0.6 Å³ and up to 3.8, with transition metals' the worst, and 18 bindings with a vacancy by 0.07 eV and up to 0.2, and all three heats at saturation were 0.3 to 0.7 eV too high; no compound was checked."}, "notes": ["One atom of Au took the place of one of Pd or In or Sr in a supercell of 48 atoms that repeats every 11.0 Å, and the atoms were relaxed in the fixed cell. Each of three unlike sites was calculated."], "caution": "Some of these results are doubtful; see the notes after them.", "values": {"replaces": "Pd", "heat_of_solution_from_its_element_eV": -0.63, "chemical_potential_of_the_replaced_atom_for_that_heat_from_its_element_eV": -0.93, "heat_of_solution_at_saturation_eV": 0.07, "change_of_volume_Å3_per_solute_atom": 4.7}, "structure": {"cell": {"a": 4.53, "b": 11.004, "c": 7.934}, "sites": [["Sr", "4c", 0, 0.0592, 0.25], ["Pd", "4c", 0, 0.78, 0.25], ["In", "8f", 0, 0.3461, 0.0548]], "relaxed_in": "r²SCAN", "starting_structure": "a calculated one from the Materials Project"}, "ground_state": {"method": "r²SCAN", "program": "dft", "energy_above_hull_meV_per_atom": 0, "magnetic_order": "none"}, "notes_on_the_results": {"notes": ["Its heat of solution on Pd is −0.63 eV, counted from fcc Au (space group Fm-3m), so dissolving it gives off heat. That is for the growth of the host that favours the solute most, with a chemical potential, counted from the element at 0 K, of −0.93 eV for Pd, in equilibrium with solid SrIn₂ from the Materials Project. The heat would be −0.51 eV on In and 0.61 eV on Sr, in the growth that favours each. So those differences needn't be site preferences. The Au prefers the site of Pd to that of In by 0.45 eV where the host is grown poorest in Pd or Sr, and the site of Pd to that of In by 0.13 eV where it is poorest in In. At saturation the heat on Pd is 0.07 eV, with chemical potentials, counted from the elements at 0 K, of −0.70 eV for Au and −0.93 eV for Pd, in equilibrium with solid SrIn₂ from the Materials Project and solid Sr₂Au₃In₄ from the Materials Project. The higher the heat at saturation, the less dissolves.", "With the Au on Pd, relaxing moves the nearest atoms: 6 In by 0.05 Å outwards; 3 Sr by 0.03 Å outwards on average. The Au ends 0.03 Å off the site, and as nearest neighbours has 6 In at 2.83 to 2.90 Å and 3 Sr at 3.15 to 3.32 Å. By the cell's stress and the host's bulk modulus, each atom of Au would swell the crystal by 4.7 Å³, or 19% of a mean atom's volume. This state has no moments, and no run started with one on the solute.", "On In the Au would change the volume by −3.4 Å³, and has 3 Pd at 2.88 to 2.91 Å, 3 In at 2.98 to 3.15 Å and 3 Sr at 3.39 to 3.42 Å. On Sr it would change the volume by −4.5 Å³, ends 1.35 Å off the site, and has 4 In at 2.83 to 2.91 Å, 2 Pd at 2.87 to 2.95 Å and 1 Sr at 3.25 Å.", "No site between the atoms was calculated. Each cell was relaxed again after the Au had been pushed 0.3 Å off its place, so that no symmetry could hold it. That lowered the cell's energy by 0.27 eV for the lone Au on Sr, and the results above are for that form. A lower form may still have been missed. Zero-point motion and the entropy of vibrations are left out."]}, "run_times": {"this_property": ["Choice of a supercell: 3 s on 16 vCPUs (AMD EPYC).", "r²SCAN single point, 11 runs: from 27 s (8 atoms, 864 k-points) to 5.8 min (48 atoms, 144 k-points) on 16 vCPUs (AMD EPYC), summing to 19 min.", "r²SCAN relaxation in a fixed cell, 10 runs (48 atoms, 16 k-points): from 28 s (3 steps) to 2.0 min (8 steps) on 16 vCPUs (AMD EPYC), summing to 9.5 min.", "Together these used 7.7 vCPU-hours.", "Its runs, timed or not, include those on the perfect crystal, but not any shared ones behind its elements' energies and its competing phases."]}}